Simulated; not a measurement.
{"formula": "SnP2O7", "space_group": "P2_1/c", "property": "band gap under pressure", "method": {"name": "r²SCAN, from cells of slightly less and more volume with the shape and atoms relaxed, at 0 K", "program": "dft", "known_error": "In our tests of r²SCAN on nine mostly stiff crystals without moments, the gap's dE/d ln V was on average 1.0 eV from the measured one and its dE/dP 7 meV per GPa, though a soft crystal's error per GPa can be many times that."}, "notes": ["The slopes leave out spin–orbit coupling, which can change them.", "The remaining notes are on the crystal's structure and ground state.", "The gap in r²SCAN is typically 20 to 30% too narrow, by our tests."], "caution": "Some of these results are doubtful; see the notes after them.", "values": {"gap_slope_with_pressure_meV_per_GPa": null, "gap_slope_with_log_volume_eV": null, "least_direct_gap_slope_with_log_volume_eV": -5.02, "hydrostatic_bulk_modulus_GPa": 42.6}, "structure": {"cell": {"a": 8.2, "b": 5.222, "c": 13.45, "beta": 108.99}, "sites": [["Sn", "4e", 0.2315, 0.2474, 0.1474], ["P", "4e", 0.2004, 0.7419, 0.4808], ["P", "4e", 0.3255, 0.7278, 0.3014], ["O", "4e", 0.0264, 0.6945, 0.902], ["O", "4e", 0.2126, 0.0353, 0.0175], ["O", "4e", 0.2153, 0.5611, 0.7347], ["O", "4e", 0.2401, 0.0328, 0.7732], ["O", "4e", 0.2612, 0.5738, 0.0718], ["O", "4e", 0.3375, 0.7238, 0.9205], ["O", "4e", 0.4917, 0.2284, 0.1997]], "relaxed_in": "r²SCAN", "starting_structure": "a calculated one from the Materials Project"}, "ground_state": {"method": "r²SCAN", "program": "dft", "energy_above_hull_meV_per_atom": 0, "band_gap_eV": 4.97, "band_gap_with_spin_orbit_eV": 4.97, "magnetic_order": "none"}, "notes_on_the_results": {"notes": ["With 2% less and more volume (steps of 0.02 in ln V), and the shape and atoms relaxed, the pressure changes by +0.89 and −0.81 GPa, which is a bulk modulus of 42.6 GPa. Each 1% of volume changes a by 0.59%, b by 0.17% and c by 0.25%, and the angles too.", "The r²SCAN gap changes by +84 meV when squeezed and by −95 meV when stretched. Those make no single slope. The squeezed side alone gives a dE/d ln V of −4.21 eV and the stretched side −4.77, and neither counts as a result.", "The least direct gap changes by +97 meV when squeezed and by −104 meV when stretched, so its dE/d ln V is −5.02 eV and its dE/dP is 117.9 meV per GPa."]}, "run_times": {"this_property": ["r²SCAN relaxation in a fixed cell, 9 runs (40 atoms, 80 k-points): from 37 s (6 steps) to 2.0 min (7 steps) on 16 vCPUs, summing to 11 min.", "r²SCAN single point with band energies, 3 runs (40 atoms, 18 k-points, bands at 33 k-points): 20 to 29 s each on 16 vCPUs (Intel Xeon), summing to 77 s.", "Together these used 3.2 vCPU-hours."]}}